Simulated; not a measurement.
{"formula": "Li4Ag3CaF12", "space_group": "Im-3", "property": "Bader charges", "method": {"name": "r²SCAN, with Bader's analysis of the density", "program": "our DFT code", "known_error": "In our tests on over 100 crystals, our DFT code's and VASP's mean charges of an element differed by 0.01 e in the median, and by about 0.3 e at most, in perchlorates, where our DFT code's match a calculation with all the electrons."}, "notes": ["A Bader charge is not an oxidation state: in a salt it's usually smaller, and in an alloy it also counts how the atoms share the space.", "Our own script averages the atoms' charges, and gives any maximum of the density on a bond between two like atoms of a non-metal or metalloid to those atoms.", "The remaining notes are on the crystal's structure and ground state.", "r²SCAN can choose the wrong magnetic order, or give one to a crystal that really has none."], "caution": "The crystal's structure or ground state is in some doubt; see the notes after the results.", "values": {"mean_charges_e": {"Li": 0.91, "Ag": 1.24, "Ca": 1.74, "F": -0.76}, "mean_basin_volumes_Å3": {"Li": 2.7, "Ag": 15.0, "Ca": 11.7, "F": 12.2}}, "structure": {"cell": {"a": 7.538}, "sites": [["Li", "8c", 0.25, 0.25, 0.25], ["Ag", "6b", 0, 0.5, 0.5], ["Ca", "2a", 0, 0, 0], ["F", "24g", 0, 0.183, 0.29]], "relaxed_in": "r²SCAN", "starting_structure": "a calculated one from the Alexandria database"}, "ground_state": {"method": "r²SCAN", "program": "our DFT code", "energy_above_hull_meV_per_atom": 5, "magnetic_order": "ferromagnetic", "kind_of_order_is_decided_in_this_method": false}, "notes_on_the_results": {"notes": ["The remaining notes are on the crystal's structure and ground state.", "The magnetic order is undecided, since the lowest states are too close to rank with confidence.", "Without a U, the gap in r²SCAN of a compound with moments on an open d shell can be several times too narrow."]}, "run_times": {"this_property": ["Our DFT code, r²SCAN single point with Bader charges (20 atoms, 256 k-points, spin-polarised): 16 s on 16 vCPUs (Intel Xeon)."]}}